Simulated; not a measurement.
{"formula": "SrAgInSn2", "space_group": "I-4m2", "property": "electric field gradients and quadrupole couplings", "method": {"name": "r²SCAN", "program": "dft", "known_error": "In our tests on 74 crystals, 83 quadrupole couplings of various elements lay typically 10% from the measured ones, and within 25% four times in five, though small ones can be far off."}, "notes": ["The gradients are for atoms at rest. Vzz is the tensor's principal value of largest size. A coupling is the size of eQVzz/h, for the isotope's tabulated quadrupole moment Q (Stone, IAEA, INDC(NDS)-0833, 2021).", "Spin–orbit coupling is left out, which can move the gradients at and beside In and Sn. In our tests it moved some heavy elements' by next to nothing, and Bi's in Bi₂Se₃ by over half.", "The remaining notes are on the crystal's structure and ground state.", "r²SCAN puts grey tin, the reference for Sn, about 0.1 eV per atom too far below white tin, the metal (against the real difference in Mehl et al., arXiv:2010.07168). So a metal's formation energy can be about 0.1 eV too high for each Sn atom, as our fit to measured intermetallics also finds, with a wide scatter. That changes its energy above the hull only where elemental Sn is a competing phase."], "caution": "Some of these results are doubtful; see the notes after them.", "values": {"sites": {"Sr": {"Vzz_1e21_V_per_m2": 1.51, "asymmetry": 0.0, "isotope": "87Sr", "quadrupole_coupling_size_MHz": 11.2, "highest_NQR_line_MHz": 1.86}, "Ag": {"Vzz_1e21_V_per_m2": -3.93, "asymmetry": 0.0}, "In": {"Vzz_1e21_V_per_m2": -7.76, "asymmetry": 0.0, "Vzz_axis": "along c", "isotope": "115In", "quadrupole_coupling_size_MHz": 145, "highest_NQR_line_MHz": 24.1}, "Sn": {"Vzz_1e21_V_per_m2": -11.4, "asymmetry": 0.46}}}, "structure": {"cell": {"a": 4.838, "c": 11.991}, "sites": [["Sr", "2a", 0, 0, 0], ["Ag", "2c", 0, 0.5, 0.25], ["In", "2d", 0, 0.5, 0.75], ["Sn", "4e", 0, 0, 0.3825]], "relaxed_in": "r²SCAN", "starting_structure": "a calculated one from the Alexandria database"}, "ground_state": {"method": "r²SCAN", "program": "dft", "energy_above_hull_meV_per_atom": 70, "magnetic_order": "none"}, "notes_on_the_results": {"notes": ["By Löwdin's projections, In's p orbital along the axis of Vzz holds 0.75 electrons, and the two across it 0.67 each on average. These counts move charge from anions to cations, so they compare only between sites with like neighbours, and to about 0.03 electron. In our tests an imbalance of under 0.2 electron followed the gradient poorly.", "At Sr, Ag and Sn, a coarser mesh of k-points may change the gradient by up to a quarter, or by 0.04 × 10²¹ V/m² where it is small."]}, "run_times": {"this_property": ["r²SCAN single point with electric field gradients (5 atoms, 3,087 k-points): 16 s on 16 vCPUs (AMD EPYC).", "r²SCAN single point with electric field gradients (5 atoms, 1,600 k-points): 24 s on 4 vCPUs (AMD EPYC).", "r²SCAN single point (5 atoms, 600 k-points): 25 s on 4 vCPUs (AMD EPYC).", "Together these used 7.5 vCPU-minutes."]}}